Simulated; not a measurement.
{"formula": "Na3ErV2O8", "space_group": "P2_1/c", "property": "infrared spectrum", "method": {"name": "r²SCAN, from the harmonic vibrations at Γ and the Born charges", "program": "our DFT code", "known_error": "In our tests of r²SCAN on 200 measured infrared and Raman lines of 41 crystals, half of the frequencies were within 1.6% and nine in ten within 7%, soft ones worst, but no intensity was compared with a measurement; none of those tests used our PAW files with 4f in the core."}, "notes": ["By symmetry, the optical modes are 18Ag + 18Bg, seen in Raman spectra alone; and 23Au + 22Bu, seen in infrared spectra alone.", "Only a few kinds of bond are examined in naming a mode's motion, so it may also stretch others.", "The lines are at their harmonic, transverse frequencies, and a negative one is imaginary. Stability away from Γ wasn't calculated. Intensities are areas, averaged over directions and for a mole of the formula as it's written. A relative one has the largest as 100, and is null where symmetry forbids the line. Brackets give the direction of the field that is absorbed. Only the main shares of the kinetic energy are given.", "The remaining notes are on the crystal's structure and ground state.", "Er is calculated as trivalent, with its 4f electrons held in the core, so their moment and levels are left out. Its PAW file is pslibrary's, regenerated with an added f projector that was set by agreement with VASP.", "The gap in r²SCAN is usually too narrow, but the 4f levels that are left out, above all Pr's and Tb's, can really lie inside a wide gap, and make the real one narrower still."], "caution": "Some of these results are doubtful; see the notes after them.", "values": {"infrared_active_lines": 45, "strongest_line_cm-1": 758, "its_intensity_km_per_mol": 2043, "total_intensity_km_per_mol": 9588, "highest_polar_longitudinal_frequency_cm-1": 969, "lines": [{"frequency_cm-1": -24, "symmetry": "Au (∥ b)", "relative_intensity": 1, "raman_active": false, "kinetic_energy": "Na 90%"}, {"frequency_cm-1": -10, "symmetry": "Bu (⊥ b)", "relative_intensity": 4, "raman_active": false, "kinetic_energy": "Na 85%"}, {"frequency_cm-1": 64, "symmetry": "Au (∥ b)", "relative_intensity": 1, "raman_active": false, "kinetic_energy": "Er 42%, O 32%, V 15%"}, {"frequency_cm-1": 79, "symmetry": "Au (∥ b)", "relative_intensity": 0, "raman_active": false, "kinetic_energy": "Er 41%, O 37%, Na 19%"}, {"frequency_cm-1": 82, "symmetry": "Bu (⊥ b)", "relative_intensity": 0, "raman_active": false, "kinetic_energy": "O 60%, Na 18%"}, {"frequency_cm-1": 84, "symmetry": "Au (∥ b)", "relative_intensity": 0, "raman_active": false, "kinetic_energy": "O 52%, Na 21%, Er 17%"}, {"frequency_cm-1": 88, "symmetry": "Ag", "relative_intensity": null, "raman_active": true, "kinetic_energy": "O 45%, V 30%, Na 25%", "motion": "shifts VO₄ groups"}, {"frequency_cm-1": 89, "symmetry": "Bu (⊥ b)", "relative_intensity": 0, "raman_active": false, "kinetic_energy": "Er 50%, Na 23%, O 22%"}, {"frequency_cm-1": 91, "symmetry": "Bg", "relative_intensity": null, "raman_active": true, "kinetic_energy": "O 44%, Na 31%, V 25%"}, {"frequency_cm-1": 108, "symmetry": "Au (∥ b)", "relative_intensity": 1, "raman_active": false, "kinetic_energy": "Er 30%, O 28%, V 27%"}, {"frequency_cm-1": 122, "symmetry": "Ag", "relative_intensity": null, "raman_active": true, "kinetic_energy": "Na 37%, O 37%, V 26%"}, {"frequency_cm-1": 130, "symmetry": "Bu (⊥ b)", "relative_intensity": 1, "raman_active": false, "kinetic_energy": "Er 45%, O 43%"}, {"frequency_cm-1": 134, "symmetry": "Ag", "relative_intensity": null, "raman_active": true, "kinetic_energy": "Na 46%, O 34%, V 21%"}, {"frequency_cm-1": 135, "symmetry": "Au (∥ b)", "relative_intensity": 0, "raman_active": false, "kinetic_energy": "Er 40%, Na 28%, O 23%"}, {"frequency_cm-1": 141, "symmetry": "Au (∥ b)", "relative_intensity": 9, "raman_active": false, "kinetic_energy": "Na 56%, O 25%, Er 15%"}, {"frequency_cm-1": 141, "symmetry": "Bg", "relative_intensity": null, "raman_active": true, "kinetic_energy": "O 52%, Na 47%"}, {"frequency_cm-1": 145, "symmetry": "Bu (⊥ b)", "relative_intensity": 0, "raman_active": false, "kinetic_energy": "O 41%, Na 38%"}, {"frequency_cm-1": 147, "symmetry": "Bg", "relative_intensity": null, "raman_active": true, "kinetic_energy": "Na 59%, O 23%, V 18%"}, {"frequency_cm-1": 151, "symmetry": "Ag", "relative_intensity": null, "raman_active": true, "kinetic_energy": "Na 55%, O 33%"}, {"frequency_cm-1": 156, "symmetry": "Bu (⊥ b)", "relative_intensity": 7, "raman_active": false, "kinetic_energy": "Er 54%, O 24%"}, {"frequency_cm-1": 160, "symmetry": "Bg", "relative_intensity": null, "raman_active": true, "kinetic_energy": "O 54%, Na 28%, V 19%"}, {"frequency_cm-1": 163, "symmetry": "Bu (⊥ b)", "relative_intensity": 3, "raman_active": false, "kinetic_energy": "Na 68%, O 23%"}, {"frequency_cm-1": 171, "symmetry": "Au (∥ b)", "relative_intensity": 0, "raman_active": false, "kinetic_energy": "O 44%, Na 32%, Er 17%"}, {"frequency_cm-1": 173, "symmetry": "Bg", "relative_intensity": null, "raman_active": true, "kinetic_energy": "O 51%, Na 30%, V 19%"}, {"frequency_cm-1": 178, "symmetry": "Au (∥ b)", "relative_intensity": 0, "raman_active": false, "kinetic_energy": "Na 70%"}, {"frequency_cm-1": 183, "symmetry": "Ag", "relative_intensity": null, "raman_active": true, "kinetic_energy": "Na 56%, O 29%, V 16%"}, {"frequency_cm-1": 194, "symmetry": "Bu (⊥ b)", "relative_intensity": 8, "raman_active": false, "kinetic_energy": "Na 70%"}, {"frequency_cm-1": 194, "symmetry": "Bg", "relative_intensity": null, "raman_active": true, "kinetic_energy": "Na 46%, O 28%, V 26%"}, {"frequency_cm-1": 199, "symmetry": "Ag", "relative_intensity": null, "raman_active": true, "kinetic_energy": "O 57%, Na 40%"}, {"frequency_cm-1": 201, "symmetry": "Au (∥ b)", "relative_intensity": 1, "raman_active": false, "kinetic_energy": "O 64%, Na 21%"}, {"frequency_cm-1": 205, "symmetry": "Bu (⊥ b)", "relative_intensity": 13, "raman_active": false, "kinetic_energy": "Na 48%, O 37%"}, {"frequency_cm-1": 215, "symmetry": "Bg", "relative_intensity": null, "raman_active": true, "kinetic_energy": "O 52%, Na 33%"}, {"frequency_cm-1": 216, "symmetry": "Au (∥ b)", "relative_intensity": 7, "raman_active": false, "kinetic_energy": "Na 38%, O 34%"}, {"frequency_cm-1": 218, "symmetry": "Bu (⊥ b)", "relative_intensity": 4, "raman_active": false, "kinetic_energy": "O 57%, Na 24%"}, {"frequency_cm-1": 227, "symmetry": "Ag", "relative_intensity": null, "raman_active": true, "kinetic_energy": "O 57%, Na 27%, V 16%"}, {"frequency_cm-1": 234, "symmetry": "Bg", "relative_intensity": null, "raman_active": true, "kinetic_energy": "O 70%, Na 20%"}, {"frequency_cm-1": 239, "symmetry": "Ag", "relative_intensity": null, "raman_active": true, "kinetic_energy": "O 87%", "motion": "turns VO₄ groups"}, {"frequency_cm-1": 241, "symmetry": "Bu (⊥ b)", "relative_intensity": 0, "raman_active": false, "kinetic_energy": "Na 78%, O 17%"}, {"frequency_cm-1": 245, "symmetry": "Au (∥ b)", "relative_intensity": 10, "raman_active": false, "kinetic_energy": "Na 56%, O 33%"}, {"frequency_cm-1": 255, "symmetry": "Bu (⊥ b)", "relative_intensity": 4, "raman_active": false, "kinetic_energy": "O 42%, Na 24%, V 18%"}, {"frequency_cm-1": 269, "symmetry": "Au (∥ b)", "relative_intensity": 4, "raman_active": false, "kinetic_energy": "Na 66%, O 29%"}, {"frequency_cm-1": 276, "symmetry": "Au (∥ b)", "relative_intensity": 0, "raman_active": false, "kinetic_energy": "O 47%, Na 38%"}, {"frequency_cm-1": 277, "symmetry": "Ag", "relative_intensity": null, "raman_active": true, "kinetic_energy": "O 80%, V 17%", "motion": "turns VO₄ groups"}, {"frequency_cm-1": 287, "symmetry": "Bu (⊥ b)", "relative_intensity": 7, "raman_active": false, "kinetic_energy": "Na 55%, O 42%"}, {"frequency_cm-1": 291, "symmetry": "Bg", "relative_intensity": null, "raman_active": true, "kinetic_energy": "O 74%, V 22%"}, {"frequency_cm-1": 334, "symmetry": "Ag", "relative_intensity": null, "raman_active": true, "kinetic_energy": "O 88%", "motion": "bends VO₄ groups"}, {"frequency_cm-1": 348, "symmetry": "Au (∥ b)", "relative_intensity": 1, "raman_active": false, "kinetic_energy": "O 74%, Na 16%", "motion": "bends VO₄ groups"}, {"frequency_cm-1": 354, "symmetry": "Bu (⊥ b)", "relative_intensity": 1, "raman_active": false, "kinetic_energy": "O 79%", "motion": "bends VO₄ groups"}, {"frequency_cm-1": 357, "symmetry": "Bg", "relative_intensity": null, "raman_active": true, "kinetic_energy": "O 90%", "motion": "bends VO₄ groups"}, {"frequency_cm-1": 372, "symmetry": "Au (∥ b)", "relative_intensity": 0, "raman_active": false, "kinetic_energy": "O 81%, V 17%", "motion": "bends VO₄ groups"}, {"frequency_cm-1": 373, "symmetry": "Bg", "relative_intensity": null, "raman_active": true, "kinetic_energy": "O 89%", "motion": "bends VO₄ groups"}, {"frequency_cm-1": 376, "symmetry": "Au (∥ b)", "relative_intensity": 0, "raman_active": false, "kinetic_energy": "O 82%", "motion": "bends VO₄ groups"}, {"frequency_cm-1": 377, "symmetry": "Bu (⊥ b)", "relative_intensity": 3, "raman_active": false, "kinetic_energy": "O 93%", "motion": "bends VO₄ groups"}, {"frequency_cm-1": 384, "symmetry": "Bu (⊥ b)", "relative_intensity": 4, "raman_active": false, "kinetic_energy": "O 83%", "motion": "bends VO₄ groups"}, {"frequency_cm-1": 390, "symmetry": "Ag", "relative_intensity": null, "raman_active": true, "kinetic_energy": "O 88%", "motion": "bends VO₄ groups"}, {"frequency_cm-1": 394, "symmetry": "Bg", "relative_intensity": null, "raman_active": true, "kinetic_energy": "O 93%", "motion": "bends VO₄ groups"}, {"frequency_cm-1": 401, "symmetry": "Ag", "relative_intensity": null, "raman_active": true, "kinetic_energy": "O 92%", "motion": "bends VO₄ groups"}, {"frequency_cm-1": 408, "symmetry": "Au (∥ b)", "relative_intensity": 1, "raman_active": false, "kinetic_energy": "O 90%", "motion": "bends VO₄ groups"}, {"frequency_cm-1": 409, "symmetry": "Bu (⊥ b)", "relative_intensity": 9, "raman_active": false, "kinetic_energy": "O 79%, V 18%", "motion": "bends VO₄ groups"}, {"frequency_cm-1": 421, "symmetry": "Au (∥ b)", "relative_intensity": 2, "raman_active": false, "kinetic_energy": "O 87%", "motion": "bends VO₄ groups"}, {"frequency_cm-1": 423, "symmetry": "Ag", "relative_intensity": null, "raman_active": true, "kinetic_energy": "O 83%, V 16%", "motion": "bends VO₄ groups"}, {"frequency_cm-1": 426, "symmetry": "Bg", "relative_intensity": null, "raman_active": true, "kinetic_energy": "O 93%", "motion": "bends VO₄ groups"}, {"frequency_cm-1": 429, "symmetry": "Bu (⊥ b)", "relative_intensity": 1, "raman_active": false, "kinetic_energy": "O 83%", "motion": "bends VO₄ groups"}, {"frequency_cm-1": 433, "symmetry": "Bg", "relative_intensity": null, "raman_active": true, "kinetic_energy": "O 81%, V 19%", "motion": "bends VO₄ groups"}, {"frequency_cm-1": 439, "symmetry": "Ag", "relative_intensity": null, "raman_active": true, "kinetic_energy": "O 87%", "motion": "bends VO₄ groups"}, {"frequency_cm-1": 756, "symmetry": "Au (∥ b)", "relative_intensity": 87, "raman_active": false, "kinetic_energy": "O 62%, V 38%", "motion": "stretches V–O antisymmetrically"}, {"frequency_cm-1": 758, "symmetry": "Bu (⊥ b)", "relative_intensity": 100, "raman_active": false, "kinetic_energy": "O 67%, V 33%", "motion": "stretches V–O antisymmetrically"}, {"frequency_cm-1": 763, "symmetry": "Ag", "relative_intensity": null, "raman_active": true, "kinetic_energy": "O 65%, V 35%", "motion": "stretches V–O antisymmetrically"}, {"frequency_cm-1": 774, "symmetry": "Bu (⊥ b)", "relative_intensity": 71, "raman_active": false, "kinetic_energy": "O 65%, V 34%", "motion": "stretches V–O antisymmetrically"}, {"frequency_cm-1": 781, "symmetry": "Au (∥ b)", "relative_intensity": 22, "raman_active": false, "kinetic_energy": "O 72%, V 28%", "motion": "stretches V–O antisymmetrically"}, {"frequency_cm-1": 783, "symmetry": "Ag", "relative_intensity": null, "raman_active": true, "kinetic_energy": "O 68%, V 32%", "motion": "stretches V–O antisymmetrically"}, {"frequency_cm-1": 790, "symmetry": "Bg", "relative_intensity": null, "raman_active": true, "kinetic_energy": "O 68%, V 32%", "motion": "stretches V–O antisymmetrically"}, {"frequency_cm-1": 820, "symmetry": "Bu (⊥ b)", "relative_intensity": 35, "raman_active": false, "kinetic_energy": "O 82%, V 18%", "motion": "stretches V–O"}, {"frequency_cm-1": 829, "symmetry": "Au (∥ b)", "relative_intensity": 2, "raman_active": false, "kinetic_energy": "O 77%, V 22%", "motion": "stretches V–O"}, {"frequency_cm-1": 844, "symmetry": "Bg", "relative_intensity": null, "raman_active": true, "kinetic_energy": "O 91%", "motion": "stretches V–O"}, {"frequency_cm-1": 856, "symmetry": "Ag", "relative_intensity": null, "raman_active": true, "kinetic_energy": "O 91%", "motion": "stretches V–O"}, {"frequency_cm-1": 906, "symmetry": "Bg", "relative_intensity": null, "raman_active": true, "kinetic_energy": "O 72%, V 28%", "motion": "stretches V–O antisymmetrically"}, {"frequency_cm-1": 918, "symmetry": "Bu (⊥ b)", "relative_intensity": 28, "raman_active": false, "kinetic_energy": "O 83%, V 17%", "motion": "stretches V–O"}, {"frequency_cm-1": 927, "symmetry": "Au (∥ b)", "relative_intensity": 10, "raman_active": false, "kinetic_energy": "O 81%, V 19%", "motion": "stretches V–O"}, {"frequency_cm-1": 930, "symmetry": "Ag", "relative_intensity": null, "raman_active": true, "kinetic_energy": "O 78%, V 22%", "motion": "stretches V–O"}, {"frequency_cm-1": 959, "symmetry": "Bg", "relative_intensity": null, "raman_active": true, "kinetic_energy": "O 75%, V 25%", "motion": "stretches V–O antisymmetrically"}]}, "structure": {"cell": {"a": 5.466, "b": 9.702, "c": 8.77, "beta": 125.48}, "sites": [["Na", "2a", 0, 0, 0], ["Na", "4e", 0.3013, 0.1416, 0.793], ["Er", "2d", 0.5, 0, 0.5], ["V", "4e", 0.2063, 0.6824, 0.2227], ["O", "4e", 0.1373, 0.1309, 0.4705], ["O", "4e", 0.1957, 0.6418, 0.758], ["O", "4e", 0.2658, 0.5986, 0.4064], ["O", "4e", 0.4897, 0.6379, 0.199]], "relaxed_in": "r²SCAN", "starting_structure": "a calculated one from the Materials Project"}, "ground_state": {"method": "r²SCAN", "program": "our DFT code", "energy_above_hull_meV_per_atom": 0, "magnetic_order_without_4f_moments": "none"}, "notes_on_the_results": {"notes": ["The second strongest line, at 756 cm⁻¹, is 87% as strong as the strongest, so a small error could make them change places.", "The Born charges, as means over directions and each element's atoms, are 1.14 for Na, 4.47 for Er, 3.45 for V and −1.85 for O. A line's dipole needn't follow from the mean Born charges, since their principal values run from −3.92 to −0.77 for O.", "The lowest vibration at Γ, at 24i cm⁻¹, is too near zero to tell whether the crystal would distort."]}, "run_times": {"this_property": ["Our DFT code, r²SCAN DFPT Γ-point phonons, permittivity and Born charges with their ground state (28 atoms, 36 k-points): 52 min on 16 vCPUs (Intel Xeon)."]}}